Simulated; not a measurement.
{"formula": "BaV8O21", "space_group": "P-1", "property": "point defect", "of": {"defect": "interstitial H"}, "method": {"name": "r²SCAN supercell at one k-point, searched from several starting structures in PBEsol, corrected for its size, and set against HSE06's band edges", "program": "VASP 6.6.1, with our DFT code for the band edges and the permittivity, and pydefect 0.10.1 for the correction", "known_error": "Hydrogen's levels were 0.07 eV from measured ones on average in eight semiconductors; formation energies were 0.5 eV off for Schottky and Frenkel pairs, nearly all in halides, and a like calculation of neutral oxygen vacancies was 0.8 eV off."}, "notes": ["Charges from +1 to −1 were calculated, in a supercell of 120 atoms whose images lie 9.2 Å apart. There, at one mean-value k-point, away from Γ, VASP relaxed eleven defect structures with PBEsol, and then, with r²SCAN, the best at each charge that the defect held. A relaxation stops, often at its first step in the second functional, once it is predicted to gain under 4 meV more in the first or 8 meV in the second, and that gain is counted. One that runs out of steps may have up to 50 meV left. The size correction (after Kumagai and Oba) uses a static permittivity of 13 to 31 by axis.", "But for a few atoms, the crystal's cell is nearly 2 copies of a smaller one. The smaller cell's bands and phonon branches are folded into this one's zone, so a gap may be direct, or a state or mode lie at Γ, only by that folding.", "The remaining notes are on the crystal's structure and ground state.", "The gap in r²SCAN is typically 20 to 30% too narrow, by our tests."], "structure": {"cell": {"a": 7.108, "b": 7.745, "c": 14.863, "alpha": 89.04, "beta": 89.86, "gamma": 76.87}, "sites": [["Ba", "2i", 0.2364, 0.053, 0.689], ["V", "2i", 0.0445, 0.8197, 0.9249], ["V", "2i", 0.083, 0.6637, 0.5214], ["V", "2i", 0.0712, 0.6195, 0.7293], ["V", "2i", 0.1568, 0.3772, 0.9275], ["V", "2i", 0.3426, 0.625, 0.0725], ["V", "2i", 0.4306, 0.3813, 0.269], ["V", "2i", 0.4117, 0.3397, 0.4762], ["V", "2i", 0.4553, 0.1803, 0.0753], ["O", "1a", 0, 0, 0], ["O", "1d", 0.5, 0, 0], ["O", "2i", 0.0249, 0.9098, 0.8264], ["O", "2i", 0.0319, 0.8154, 0.4455], ["O", "2i", 0.0639, 0.7698, 0.6242], ["O", "2i", 0.0959, 0.6111, 0.0335], ["O", "2i", 0.1071, 0.5716, 0.8587], ["O", "2i", 0.1423, 0.4236, 0.4667], ["O", "2i", 0.1325, 0.4251, 0.6878], ["O", "2i", 0.1727, 0.3335, 0.2611], ["O", "2i", 0.1913, 0.2344, 0.0492], ["O", "2i", 0.1931, 0.2236, 0.8555], ["O", "2i", 0.303, 0.7777, 0.1427], ["O", "2i", 0.3086, 0.765, 0.9514], ["O", "2i", 0.321, 0.6861, 0.7428], ["O", "2i", 0.3526, 0.5862, 0.523], ["O", "2i", 0.3907, 0.5706, 0.3123], ["O", "2i", 0.3927, 0.4274, 0.1408], ["O", "2i", 0.4026, 0.3872, 0.9652], ["O", "2i", 0.4324, 0.191, 0.5536], ["O", "2i", 0.4489, 0.2289, 0.3752], ["O", "2i", 0.4837, 0.0892, 0.1734]], "relaxed_in": "r²SCAN", "starting_structure": "a calculated one from the Materials Project"}, "values": {"host_band_gap_eV": 2.41, "stable_charges": [1, 0], "transition_levels": [{"charges": "+1/0", "above_valence_band_eV": 2.37, "below_conduction_band_eV": 0.05, "kind": "shallow donor"}], "formation_energy_with_fermi_level_at_valence_band_top_eV": {"+1": -2.21, "0": 0.16}, "formation_energy_with_fermi_level_in_mid_gap_eV": -1.0, "growth_for_these_energies": {"favours_the_defect": "most", "chemical_potentials_from_elements_at_0_K_eV": {"H": -0.98}, "in_equilibrium_with": ["the phases into which the crystal would decompose, in its place", "solid BaV₂O₆ from the Materials Project", "solid V₂O₅ from our own calculations", "solid H₂O from the Materials Project", "solid BaV₃O₈ from the Materials Project"]}}, "ground_state": {"method": "r²SCAN", "program": "our DFT code", "energy_above_hull_meV_per_atom": 9, "magnetic_order": "none"}, "notes_on_the_results": {"notes": ["Aligned by the mean electrostatic potential, HSE06's valence-band top lies 0.59 eV below r²SCAN's, and its conduction-band bottom 0.46 eV above r²SCAN's, whose gap is 1.37 eV with the supercell's settings. Unless it is said below, a deep level stays put while those edges move, so its depth changes by that edge's shift.", "The level (+1/0) is shallow: no deeper state of its electron was found by a search that began in PBEsol, and a hydrogen-like model with a calculated band mass of 1.5 free-electron masses binds it by roughly 0.046 eV.", "At a charge of +1, it has 1 O at 0.98 Å.", "These energies put the crystal 9 meV per atom above its competing phases of other formulas, which is within the functional's error, so it is taken as level with them, which narrows the chemical potentials' range or fixes them. From H₂ gas at 1000 K and 1 bar, whatever else that would form, H⁺ costs −2.47 eV with the Fermi level at the valence-band top.", "H₂ and O₂ are taken as no richer than at 1000 K and 1 bar, and all else is at 0 K. Steam and hydrogen's other gaseous compounds are counted only as solids at 0 K, so in a crystal that hydrogen reduces easily the true formation energy is higher. With the Fermi level less than 2.21 eV above the valence-band top its energy is below zero, so it would form until it had pushed the Fermi level back.", "By this method, one electron traps itself in the perfect crystal by perhaps 0.18 eV, which is more than a shallow level here binds it. So it may trap itself beside the defect too, and that level be deeper. Only its likeliest places were calculated, so a lower one may have been missed. Only the nearest neighbours are listed, so longer bonds may be left out. In such a compound of V, HSE06's gap may be too wide as well as too narrow, and the levels' depths err with it. The edges' error also passes into the formation energies of charged states, and of those with a shallow or localised carrier."]}, "run_times": {"this_property": ["Our DFT code, r²SCAN single point (60 atoms, 18 k-points): 47 s on 4 vCPUs (Intel Xeon 6975P-C).", "Our DFT code, HSE06 single point (60 atoms, 12 k-points): 5.7 min on 32 vCPUs (Intel Xeon).", "Our DFT code, r²SCAN single point with band energies (60 atoms, 24 k-points, bands at 4 k-points): 18 s on 16 vCPUs (AMD EPYC).", "Our DFT code, r²SCAN DFPT Γ-point phonons, permittivity and Born charges with their ground state (60 atoms, 32 k-points, further k-points of its own for the field's response): 32 min on 16 vCPUs (AMD EPYC).", "pydefect, finite-size charge corrections, 14 runs: 2 to 4 s each on 4 vCPUs, summing to 37 s.", "Its runs, timed or not, include those on the perfect crystal, and any on an element, but not those behind its hull of competing phases."]}}